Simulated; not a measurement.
{"formula": "CuAsO4", "space_group": "C2/m", "property": "point defect", "of": {"defect": "Pr on Cu's site"}, "method": {"name": "r²SCAN+rVV10 supercell at one k-point, searched from several starting structures in PBEsol, relaxed in VASP, given its energies by single points in our DFT code, corrected for its size, and set against HSE06's band edges, with the 4f electrons of Pr held in the core, as many as Pr³⁺ has", "program": "VASP 6.6.1 for the supercells' structures, with our DFT code for their energies, our DFT code for the band edges and the permittivity, and pydefect 0.10.1 for the correction", "known_error": "This sort of defect wasn't checked systematically, but donors' levels deeper than 0.1 eV were 0.4 eV from measured ones on average, and anion vacancies' 0.6 eV; any level at which the 4f shell of Pr gains or loses an electron is missing, and so is any charge that needs one; formation energies were 0.5 eV off for Schottky and Frenkel pairs, nearly all in halides, and a like calculation of neutral oxygen vacancies was 0.8 eV off. All those tests but the oxygen vacancies' had VASP's energies for the supercells, and not our DFT code's. The cells weren't relaxed again in our DFT code, which would usually change the energies only slightly."}, "notes": ["Charges from +2 to −2 were calculated, in a supercell of 72 atoms whose images lie 9.6 Å apart. There, at one mean-value k-point, away from Γ, VASP relaxed 13 defect structures with PBEsol, and then, with r²SCAN+rVV10, the best at each charge that the defect held. A relaxation stops, often at its first step in the second functional, once it is predicted to gain under 4 meV more in the first or 8 meV in the second, and that gain is counted. One that runs out of steps may have up to 50 meV left. The size correction (after Kumagai and Oba) uses a static permittivity of 4.5 to 18.0 by axis.", "The 4f electrons of Pr are held in the core, so any band edge, level or trapping that they would bring is left out.", "An electron that might trap itself beside it wasn't sought. This Pr has no valence electron left to give once the defect's charge is 0, so at +2 the further holes are on the host's atoms. Only the nearest neighbours are listed, so longer bonds may be left out.", "The remaining notes are on the crystal's structure and ground state.", "In our tests on oxides and fluorides of Cu or Ag that is beyond divalent, the gap in r²SCAN+rVV10 was typically 45 to 65% narrower than HSE06's, which may itself be too wide."], "caution": "Some of these results are doubtful; see the notes after them.", "values": {"host_band_gap_eV": 2.15, "stable_charges": [0], "further_charges_may_be_stable": true, "transition_levels": [], "formation_energy_with_fermi_level_at_valence_band_top_eV": {"0": 2.05}, "formation_energy_with_fermi_level_in_mid_gap_eV": 2.05, "growth_for_these_energies": {"chemical_potentials_from_elements_at_0_K_eV": {"Pr": -11.07, "Cu": -1.76}, "in_equilibrium_with": ["the phases into which the crystal would decompose, in its place", "solid CuAs₂O₆ from Alexandria", "solid Cu₃(AsO₄)₂ from the Materials Project", "solid PrAsO₄ from the Materials Project"]}}, "structure": {"cell": {"a": 9.242, "b": 2.711, "c": 5.917, "beta": 122.2}, "sites": [["Cu", "2a", 0, 0, 0], ["As", "2d", 0, 0.5, 0.5], ["O", "4i", 0.1514, 0, 0.586], ["O", "4i", 0.4394, 0, 0.1384]], "relaxed_in": "r²SCAN+rVV10", "starting_structure": "a calculated one from the Alexandria database"}, "ground_state": {"method": "r²SCAN+rVV10", "program": "our DFT code", "energy_above_hull_meV_per_atom": 95, "magnetic_order": "none"}, "notes_on_the_results": {"notes": ["Aligned by the mean electrostatic potential, HSE06's valence-band top lies 0.98 eV below r²SCAN+rVV10's, and its conduction-band bottom 0.45 eV above r²SCAN+rVV10's, whose gap is 0.72 eV with the supercell's settings. Unless it is said below, a deep level stays put while those edges move, so its depth changes by that edge's shift.", "The formation energies and levels are from single points in our DFT code with r²SCAN+rVV10, at the same k-point, on the structures that VASP relaxed: the perfect cell's and the defect's at charges of +2 and 0, and also as the trapped hole distorts it. The elements' energies are our DFT code's too, as the chemical potentials are. The structures, the spins, the orbitals that decide which states count and the relaxation that follows a capture are VASP's. So are r²SCAN's own gap and band edges above. Our DFT code holds the 4f electrons of Pr in the core too, with an f projector that was set by agreement with VASP.", "At a charge of 0, it has 7 O at 2.24 to 2.53 Å, where Cu had 4 O at 1.82 Å, and lies 1.1 Å off the site. At a charge of +2, it has 8 O at 2.26 to 2.67 Å, where Cu had 4 O at 1.82 Å, and lies 1.3 Å off the site, and one O atom has moved 0.8 Å off its site, and two O have formed a bond of 1.45 Å. At a charge of +1 the defect has the localised hole. 33% of its orbital is on one O, with 27% on another O and 7% on one Cu nearby. The first O's 2 bonds to As, of 1.80 to 1.83 Å, lengthen by 0.03 Å.", "By these energies the crystal can't form from O₂ at 1000 K and 1 bar (−1.10 eV for O), so, of the growths that its competing phases allow, the one that needs the least of that gas is taken, whether or not it is the best. The competing phases have Pr only as trivalent, so a real phase with another valence could raise the defect's least cost. These energies put the crystal 90 meV per atom above its competing phases of other formulas, so it is taken as level with them, which narrows the chemical potentials' range or fixes them.", "The following capture's numbers are only for information, and aren't settled, since the energy of one of its two charges isn't. At a charge of +1 the defect can capture an electron from the conduction-band bottom, which frees 1.88 eV. The atoms then move, by 1.1 amu^½ Å in mass-weighted distance, and give 0.30 eV to phonons, so the emission peaks at 1.58 eV. Of that relaxation, 0.11 eV is the correction for the cell's size, mostly for the ions' polarisation beyond it. The motion and its forces are only those within the cell. By the forces that set off that motion, the phonons' mean energy is 62 meV, and so the Huang–Rhys factor is 4.7. That makes the band 0.32 eV wide at half its height in the cold, and 0.35 eV at 300 K. The two states' parabolas cross 2.1 eV up, which is the classical barrier to capture without light. Any error in HSE06's gap passes into these energies.", "At a charge of +1 no opposite charge draws the hole, and the perfect crystal may trap one about as deeply, as it did in about half of our other such cases. So that charge's energy and levels aren't settled. Whether a charge more positive than 0 is stable isn't known, since that turns on an energy that this method can't give.", "These numbers aren't settled, and are only for information. With the Fermi level at the valence-band top, the formation energy came out at 1.58 eV at a charge of +2 and 1.78 eV at +1. A localised carrier's energy is from an orbital of the distorted cell without it, and moves with its band edge from r²SCAN to HSE06. Counted from the valence-band top, the runs put the level (+2/+1) at 0.19 eV and the level (+1/0) at 0.27 eV.", "No growth is in equilibrium with so unstable a crystal. Its own atoms' chemical potentials are on average 0.09 eV higher than those that are used, and one element's may be many times that, which would shift the formation energies, but not the levels. The supercell's shape and volume were held, and the strain around this Pr reaches its images, so the formation energies may be too high or too low.", "The remaining notes are on the crystal's structure and ground state.", "Another structure of this formula, one built by analogy with a form of AuAsO₄, in space group C2/c, lies 16 meV per atom below the crystal."]}, "run_times": {"this_property": ["Our DFT code, r²SCAN single point, 2 runs (6 atoms): 6 s (144 k-points) and 8 s (675 k-points) on 4 vCPUs (AMD EPYC).", "Our DFT code, r²SCAN single point with band energies, 3 runs (6 atoms, 400 k-points): from 7 s (bands at 33 k-points) to 16 s (bands at 498 k-points) on 4 vCPUs (AMD EPYC), summing to 31 s.", "Our DFT code, HSE06 single point with band energies (6 atoms, 240 k-points, bands at 5 k-points): 69 s on 16 vCPUs (AMD EPYC).", "Our DFT code, r²SCAN single point with band energies (6 atoms, 288 k-points, bands at 4 k-points): 8 s on 4 vCPUs (AMD EPYC).", "Our DFT code, r²SCAN DFPT Γ-point phonons, permittivity and Born charges with their ground state (6 atoms, 400 k-points, further k-points of its own for the field's response): 18 s on 16 vCPUs (AMD EPYC).", "pydefect, finite-size charge corrections, 16 runs: 2 to 6 s each on 4 vCPUs, summing to 51 s.", "Our DFT code, r²SCAN+rVV10 single point, 3 runs (72 atoms, 1 k-point): from 37 s to 59 s on 16 vCPUs (Intel Xeon), summing to 2.5 min.", "Our DFT code, r²SCAN+rVV10 single point (72 atoms, 1 k-point): 13 s on 4 vCPUs (Intel Xeon).", "Our DFT code, r²SCAN+rVV10 single point with band energies, 2 runs (6 atoms, 288 k-points): 4 s (bands at 4 k-points) and 17 s (bands at 22 k-points) on 4 vCPUs (Intel Xeon).", "Its runs, timed or not, include those on the perfect crystal, and any on an element, but not those behind its hull of competing phases."]}}